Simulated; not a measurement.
{"formula": "Na2CdPuSe4", "space_group": "P2/m", "property": "relaxed structure and formation energy", "method": {"name": "r²SCAN+rVV10", "program": "dft", "known_error": "On compounds of Pa to Cm in our tests, with or without rVV10, it missed over 50 measured formation enthalpies by 0.07 to 0.08 eV per atom and 147 volumes by 2.2% on average."}, "notes": ["A learned potential took the relaxation's first steps, and DFT finished it. No distortion of lower symmetry was looked for, except any that an order of spins or orbitals brings, so the crystal may be unstable against one.", "The values with spin–orbit coupling rest on a further run, with no atom moved and the spins started along c. All the others leave it out. With Pa to Cm we haven't tested the coupling's effect on the formation energy against measurement, and it can differ much between functionals and between programs.", "The hull is built from a list of measured and predicted phases of these elements, in the same method. Most of those were relaxed by a learned potential and then loosely by DFT, which in a few left the potential's cell as it was.", "In our tests the cohesive energies of Th to Cm missed by up to 1 eV per atom.", "The density takes Pu's mass number as 244.", "A label such as Na1 counts that element's sites, in the structure's order.", "The formation energy is relative to bcc Na, hcp Cd, distorted δ-Pu (not its usual form, antiferromagnetic in r²SCAN+rVV10, unlike the real metal) and trigonal Se.", "Our list of phases has no other structure of this formula, so none was compared.", "A partly filled 5f shell has several states in r²SCAN, and a calculation can end in one that is up to 0.1 eV per atom above the lowest, with another gap and another ranking of the magnetic orders.", "The moments on plutonium are the spins alone, without the orbital moment, which opposes the spin and is usually as large or larger. The real moments on plutonium, and their order, may be quite different, or they may vanish. With five 5f electrons plutonium's real moment is about 1 μB at most, and with six it is zero, so a larger spin here doesn't mean a larger real moment.", "Plutonium has no stable isotope, so this crystal is radioactive.", "r²SCAN+rVV10 can choose the wrong magnetic order, or give one to a crystal that really has none."], "structure": {"cell": {"a": 6.961, "b": 4.124, "c": 7.3, "beta": 109.34}, "sites": [["Na", "1a", 0, 0, 0], ["Na", "1e", 0.5, 0.5, 0], ["Cd", "1f", 0, 0.5, 0.5], ["Pu", "1g", 0.5, 0, 0.5], ["Se", "2m", 0.2447, 0, 0.7276], ["Se", "2n", 0.2608, 0.5, 0.2639]], "relaxed_in": "r²SCAN+rVV10", "before_relaxation": {"source": "a calculated one from the Alexandria database", "space_group": "P2/m", "cell": {"a": 7.104, "b": 4.15, "c": 7.422, "beta": 109.9}, "sites": [["Na", "1a", 0, 0, 0], ["Na", "1e", 0.5, 0.5, 0], ["Cd", "1f", 0, 0.5, 0.5], ["Pu", "1g", 0.5, 0, 0.5], ["Se", "2m", 0.2422, 0, 0.7208], ["Se", "2n", 0.2683, 0.5, 0.2655]]}}, "values": {"formation_energy_eV_per_atom": -1.307, "energy_above_hull_meV_per_atom": 27, "cohesive_energy_eV_per_atom": 3.57, "band_gap_eV": 0.55, "gap_is_direct": false, "least_direct_gap_eV": 0.57, "density_g_per_cm3": 6.03, "volume_Å3_per_atom": 24.71, "magnetic_order": "antiferromagnetic", "kind_of_order_is_decided_in_this_method": true, "net_moment_μB_per_formula_unit": 0.0, "formation_energy_with_spin_orbit_eV_per_atom": -1.313, "band_gap_with_spin_orbit_eV": 0.54, "dimensions_of_bonding": 3, "is_polar": false, "nearest_neighbours_Å": {"Pu–Se": 2.81, "Cd–Se": 2.84, "Na–Se": 2.93}, "neighbours": {"Na1": "6 Se (4 at 2.99 and 2 at 3.02 Å) [NaSe₆ octahedron, angles 86 to 94°]", "Na2": "6 Se (2 at 2.93 and 4 at 3.00 Å) [NaSe₆ octahedron, angles 85 to 95°]", "Cd": "6 Se (4 at 2.84 and 2 at 2.89 Å) [CdSe₆ octahedron, angles 87 to 93°]", "Pu": "6 Se (2 at 2.81 and 4 at 2.84 Å) [PuSe₆ octahedron]", "Se1": "1 Pu at 2.81 Å, 2 Cd at 2.84 Å and 3 Na (2 at 3.00 and 1 at 3.02 Å)", "Se2": "2 Pu at 2.84 Å, 1 Cd at 2.89 Å and 3 Na (1 at 2.93 and 2 at 2.99 Å)"}, "lowest_mixture_of_other_formulas": [{"formula": "Na2PuSe3", "space_group": "C2/m", "share_of_atoms": 0.75, "formation_energy_eV_per_atom": -1.537, "structure_is_from": "Alexandria"}, {"formula": "CdSe", "space_group": "P6_3mc", "share_of_atoms": 0.25, "formation_energy_eV_per_atom": -0.726, "structure_is_from": "the Materials Project"}], "energy_above_that_mixture_meV_per_atom": 27}, "notes_on_the_results": {"notes": ["Through its 6 Se, Na1 shares edges with 6 Na, 4 Cd and 2 Pu, and corners with 6 Pu. Through its 6 Se, Na2 shares edges with 6 Na, 2 Cd and 4 Pu, and corners with 6 Cd. Through its 6 Se, Cd shares edges with 6 Na, 2 Cd and 4 Pu, and corners with 6 Na. Through its 6 Se, Pu shares edges with 6 Na, 4 Cd and 2 Pu, and corners with 6 Na.", "Its gap is called direct or indirect in the zone of the magnetic cell, which is twice as large as the crystal's primitive cell and folds its bands. r²SCAN puts the filled 5f levels of plutonium too high and the empty ones too low, so the real gap may be much wider than r²SCAN's.", "Spin–orbit coupling changes the gap by at most a third, and on average narrows the direct gaps by under a third of the least one, so the bands are taken not to be inverted by it."]}, "run_times": {"relaxation_and_ground_state": ["The learned potential PET-OMat, first guess at the structure, which DFT may not use (8 atoms): 11 s on 4 vCPUs (AMD EPYC).", "r²SCAN+rVV10 single point, 8 runs (8 atoms, spin-polarised): from 48 s (60 k-points, light settings) to 2.3 min (48 k-points) on 4 vCPUs (Intel Xeon), summing to 10 min.", "r²SCAN+rVV10 single point, 14 runs (spin-polarised): from 16 s (16 atoms, 3×3×3 k-mesh, light settings) to 2.7 min (32 atoms, 60 k-points) on 16 vCPUs (Intel Xeon), summing to 12 min.", "r²SCAN+rVV10 relaxation, 3 runs (spin-polarised, 6 steps): from 2.0 min (8 atoms, 96 k-points) to 6.4 min (32 atoms, 30 k-points) on 16 vCPUs (Intel Xeon), summing to 12 min.", "r²SCAN+rVV10 single point with band energies, 3 runs (16 atoms, spin-polarised): from 47 s (120 k-points, bands at 15 k-points) to 1.8 min (120 k-points, bands at 111 k-points) on 16 vCPUs, summing to 3.5 min.", "r²SCAN+rVV10+SOC single point with band energies, 2 runs (16 atoms, 32 k-points): 24 min (bands at 11 k-points) and 38 min (with a search for the band edges over many further k-points) on 16 vCPUs (Intel Xeon).", "Together these used 24 vCPU-hours."]}}